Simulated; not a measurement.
{"what": "the F 1s, Si 2p and O 1s XPS lines at a defect", "defect": "a dangling bond on Si, backed by two Si and one O", "passivant": "F", "place": "0.6 Å into the Si from interface 1, the upper (001) face of Si under SiO₂", "stack": "HfO₂/SiO₂ on Si(001) (model 2)", "series": ["XPS lines: F on the dangling bonds in a stack of HfO₂/SiO₂ on Si(001) (model 2)"], "model": "The clean cell has 289 atoms and is 10.9 × 10.9 Å in the plane. It repeats 16 Å of Si, 6 Å of amorphous SiO₂, 11 Å of amorphous HfO₂ and 6 Å of amorphous SiO₂, with no vacuum. The cell is a periodic stack of 16 Å of Si(001), at its own r²SCAN lattice in the plane, and 11 Å of amorphous HfO₂, of about 9.3 g/cm³, with 6 Å of amorphous SiO₂ between them on each side. The channel's two faces have 24 Si–O and 4 Si–H bonds, and 2 Si–Si between their own atoms. The film has just enough oxygen to close every shell. The learned potentials NEP89 and PET-MAD melted the film and cooled it over about 160 ps, with restraints that kept the faces' chosen bonds, the layers and a small dipole, and kept it from crystallising. It was chosen from several such quenches for a clean gap and a weak field in the channel, in r²SCAN. r²SCAN made and undid 48 defects in it, to let it settle, and relaxed its atoms and its period. A real interface has many local structures, and this is only one model. The disorder of so small a cell leaves a built-in field of about 0.6 V/nm in the film, in HSE06, which shifts its levels with depth.", "method": "XPS binding energies by ΔSCF in VASP 6.6.1, with plane waves to 420 eV and PAW potentials, in the screened hybrid HSE06, the meta-GGA r²SCAN and the GGA PBEsol, each self-consistent. A binding energy is the total energy with one core electron taken from one atom, less the ground state's, with the atoms held. The valence electrons relax about the hole. The hole is spherical and has no spin, and the other core electrons are frozen, so there are no multiplets, spin–orbit splittings, satellites or widths. The structures were relaxed beforehand in our DFT code's HSE06. The runs have the one k-point (¼, ¼, ¼). The electron leaves the cell, and the hole's periodic images are removed by this study's own solution of Komsa and Pasquarello's model, with the layers' calculated optical permittivities. That leaves a lone hole at its nearest interface, with the thick layer on each side going on for ever, and with any layer of under 8.5 Å between them as it is. No layer has free carriers. The defect has the lowest form that a search found near its site, from starts that were built by rule or proposed by learned potentials. It's named as it was built, and its bonds show what it became. Only a few of the added and near atoms have a hole. Most near ones were picked for a bond to an added atom or for the largest change of their potential in our DFT code, so they aren't typical. Each charge has the spin that a search for lower electronic states found in our DFT code, and keeps it with the hole. Of the charges that stayed at the defect, those given are up to three that HSE06 has lowest as the Fermi level crosses the gap of Si, with the one at its top, and the neutral one of a bare O vacancy. None under −4 was tried, and those over +4 only for some impurities and added protons. The defect's own images are removed by that model too, with static permittivities, and its cell is lined up with the clean stack at the far atoms. The PAW files are F, H, Hf_sv_GW, O and Si_GW. VASP's warning from BRMIX comes once, as a charged cell's run starts from neutral atoms' densities, and is harmless there. Where mixing didn't settle, a run went on by direct minimisation, and any error from FEXCP is that first try's.", "known_errors": "Against measurements, this study's HSE06 values (r²SCAN's at metals) were off on average by 0.32 eV (28.4%) in 55 shifts of atoms at interfaces or defects (with the right sign in 50 of the 51 of 0.3 eV or more), 0.33 eV (12.1%) in 16 shifts between layers (with the right sign in 16 of the 16 of 0.3 eV or more) and 0.42 eV (42% of a typical shift of 1 eV) in 38 lines counted from another element's or from a metal's Fermi level. Our marks are 25% with nine right signs in ten for each of the first two groups, and 0.5 eV for the third. By those, the first misses. Without GeO₂'s values, whose miss led us to change Ge's PAW file, the first group was 0.29 eV (26.6%) off, and the first misses. 49 more measured values have no calculated one. A measured peak's assignment to a bonding is itself often inferred, and some were measured on another shell, as Ga's and Ge's 3d. Of the shifts in the first two groups, Si's 36 were 0.20 eV (10.8%) off; O's 12 were 0.50 eV (32.1%) off. As a test of the frozen core, HSE06's shifts between gas molecules were set against all-electron ΔSCF in PySCF: F 1s was, on average over 9 shifts, 0.05 eV (3%) off, mostly too large; Si 2p was, on average over 5 shifts, 0.26 eV (12%) too large; O 1s was, on average over 15 shifts, 0.02 eV (1%) off. In r²SCAN, a cell of twice the area moved six shifts in three clean stacks by up to 0.04 eV (4% of a shift of 1 eV), and a 4 × 4 mesh of k-points by up to 0.01. A shift between two layers includes this model's interface dipole. Its error can only be judged from the band offsets, which have the functional's own error too. In our DFT code's HSE06 its barrier for holes from Si into amorphous SiO₂, as a mean over its interfaces, is 0.63 eV (14%) under the median of 4 laboratories' measurements. In our DFT code's HSE06 its barrier for holes from amorphous HfO₂ into amorphous SiO₂, as a mean over its interfaces, is 0.32 eV (32%) under the median of 2 laboratories' measurements. Over this study's defects the size checks average 0.02, 0.03 and 0.07 eV at charges 0, ±1 and ±2 (about 9, 3 and 6% of the initial-state changes), though far-reaching forms have none. At ±3 and ±4, where few have one, the correction for the defect's images averages 0.4 eV (25%). No higher charge has one, so those are the least sure. ", "notes": ["A hole and its periodic images can pull an empty level under the filled ones, and the lowest state then has electrons in that level, which sudden photoemission need not put there. Where that happened or was likely, or the run didn't settle, the value is instead that of the state which direct minimisation reaches from the ground state's orbitals, with no empty bands, of which VASP warns. That is so in PBEsol for O171 in the clean stack and O240 in the clean stack.", "No value is given where the far atoms' levels don't move as a lone hole would move them, so that its images can't be removed. That is so in PBEsol for O133 in the clean stack."], "conventions": "A shift is positive where the binding energy is higher, and counts from a layer's mean line in the clean stack: Si 2p from that of the Si and O 1s from that of the amorphous SiO₂ between interfaces 1 and 2. A mean line is that of the layer's regular inner atoms, with their mean initial state and the mean screening of up to three of them. A shift's initial-state part is that of the core's Kohn–Sham level in the ground state, and its final-state part is the rest, which comes from how the hole is screened. Each binding energy is calculated as a difference from the same line in a gas, and put on an absolute scale by the measured F 1s at 694.23 eV in HF (as given in Huang, J. Chem. Theory Comput., 20, 7990, 2024), Si 2p at 107.3 eV in SiH₄ (as given in Ozaki, arXiv:1607.05544, 2016) and O 1s at 539.9 eV in H₂O (as given in Huang, J. Chem. Theory Comput., 20, 7990, 2024). A shift uses no measured value. The valence edge of Si is its bulk's, at the layer's middle in the clean stack, in each functional's own bands, and a crystal's includes spin–orbit coupling. Its distance from this cell's last filled level is our DFT code's, with r²SCAN's for PBEsol. A measurement from the Fermi level is higher by that level's height over the edge. An IAO charge is an atom's charge in our DFT code's intrinsic atomic orbitals, in HSE06, without the hole. Atoms keep their numbers in the clean stack. A depth counts from the plane that divides two layers, which an interface's own atoms can lie on either side of. Interface 1 is the upper (001) face of Si under SiO₂. Interface 2 is the first interface of SiO₂ with HfO₂. Interface 3 is the second interface of SiO₂ with HfO₂. Interface 4 is the lower (001) face of Si under SiO₂. Added atoms follow the last. A change is an atom's binding energy with the defect, less its own in the clean stack. Places in Å count from the defect's centre, with z across the layers.", "mean_lines_of_the_clean_stack": [{"line": "Si 2p", "layer": "Si", "inner_atoms": 64, "of_which_a_hole_counts_in_the_mean": 1, "shift_eV": "the zero", "Si 2p binding energy from the valence edge of Si, eV": {"HSE06": 99.16, "r²SCAN": 99.3, "PBEsol": 99.61}, "standard_deviation_of_their_initial_state_shifts_in_PBEsol_eV": 0.07, "slope_of_the_layer's_initial_state_shifts_along_z_in_PBEsol_eV_per_nm": 0.09, "part of the line that is screening by the other layers, in the continuum model, eV": 0.03}, {"line": "Si 2p", "layer": "amorphous SiO₂ between interfaces 1 and 2", "inner_atoms": 9, "of_which_a_hole_counts_in_the_mean": 3, "shift_eV": {"HSE06": 4.05, "r²SCAN": 4.13, "PBEsol": 3.73}, "Si 2p binding energy from the valence edge of Si, eV": {"HSE06": 103.21, "r²SCAN": 103.43, "PBEsol": 103.33}, "standard_deviation_of_their_initial_state_shifts_in_PBEsol_eV": 0.23, "slope_of_the_layer's_initial_state_shifts_along_z_in_PBEsol_eV_per_nm": -0.11, "part of the line that is screening by the other layers, in the continuum model, eV": -0.47}, {"line": "O 1s", "layer": "amorphous SiO₂ between interfaces 1 and 2", "inner_atoms": 13, "of_which_a_hole_counts_in_the_mean": 3, "shift_eV": "the zero", "O 1s binding energy from the valence edge of Si, eV": {"HSE06": 532.25, "r²SCAN": 532.54, "PBEsol": 532.67}, "standard_deviation_of_their_initial_state_shifts_in_PBEsol_eV": 0.13, "slope_of_the_layer's_initial_state_shifts_along_z_in_PBEsol_eV_per_nm": -0.11, "part of the line that is screening by the other layers, in the continuum model, eV": -0.52}, {"line": "O 1s", "layer": "amorphous HfO₂", "inner_atoms": 31, "of_which_a_hole_counts_in_the_mean": 3, "shift_eV": {"HSE06": -1.71, "r²SCAN": -1.77, "PBEsol": -1.64}, "O 1s binding energy from the valence edge of Si, eV": {"HSE06": 530.54, "r²SCAN": 530.77, "PBEsol": 531.03}, "standard_deviation_of_their_initial_state_shifts_in_PBEsol_eV": 0.25, "slope_of_the_layer's_initial_state_shifts_along_z_in_PBEsol_eV_per_nm": -0.56, "part of the line that is screening by the other layers, in the continuum model, eV": 0.01}, {"line": "Si 2p", "layer": "amorphous SiO₂ between interfaces 3 and 4", "inner_atoms": 10, "of_which_a_hole_counts_in_the_mean": 3, "shift_eV": {"HSE06": 3.47, "r²SCAN": 3.58, "PBEsol": 3.23}, "Si 2p binding energy from the valence edge of Si, eV": {"HSE06": 102.63, "r²SCAN": 102.89, "PBEsol": 102.83}, "standard_deviation_of_their_initial_state_shifts_in_PBEsol_eV": 0.31, "slope_of_the_layer's_initial_state_shifts_along_z_in_PBEsol_eV_per_nm": 0.22, "part of the line that is screening by the other layers, in the continuum model, eV": -0.57}, {"line": "O 1s", "layer": "amorphous SiO₂ between interfaces 3 and 4", "inner_atoms": 15, "of_which_a_hole_counts_in_the_mean": 3, "shift_eV": {"HSE06": -0.4, "r²SCAN": -0.38, "PBEsol": -0.34}, "O 1s binding energy from the valence edge of Si, eV": {"HSE06": 531.84, "r²SCAN": 532.16, "PBEsol": 532.34}, "standard_deviation_of_their_initial_state_shifts_in_PBEsol_eV": 0.23, "slope_of_the_layer's_initial_state_shifts_along_z_in_PBEsol_eV_per_nm": 0.22, "part of the line that is screening by the other layers, in the continuum model, eV": -0.47}], "the_same_atoms_in_the_clean_stack": [{"atom": "Si89", "place": "0.5 Å into the Si from interface 1", "bonds_angstrom": {"H100": 1.488, "O97": 1.649, "Si83": 2.331, "Si86": 2.332}, "iao_charge": 0.68, "Si 2p shift, eV": {"HSE06": 1.14, "r²SCAN": 1.19, "PBEsol": 1.02}, "parts_of_PBEsol's_shift_eV": {"initial_state": 0.43, "final_state": 0.59}}, {"atom": "O97", "place": "at interface 1", "bonds_angstrom": {"Si96": 1.634, "Si89": 1.649}, "bond_angles_degrees": [149], "iao_charge": -0.9, "O 1s shift, eV": {"HSE06": -1.18, "r²SCAN": -1.15, "PBEsol": -1.13}, "parts_of_PBEsol's_shift_eV": {"initial_state": -0.12, "final_state": -1.01}}], "with_the_defect": [{"charge": "0", "net_spin_moment_mu_B": 0, "Fermi levels at which our DFT code's HSE06 has it lowest of the charges that stayed at the defect, in eV over the valence edge of Si where that layer comes nearest, in a gap of 1.13 eV": [0.0, 1.13], "place": "0.1 Å into the amorphous SiO₂ from interface 1", "new_bonds_angstrom": {"Si89–F290": 1.6}, "atoms_with_a_hole": [{"atom": "F290", "which": "added", "place": "0.7 Å into the amorphous SiO₂ from interface 1", "bonds_angstrom": {"Si89": 1.6}, "iao_charge": -0.54, "F 1s binding energy from the valence edge of Si, eV": {"HSE06": 685.46, "r²SCAN": 685.81, "PBEsol": 685.85}}, {"atom": "Si89", "which": "bonded to the added F", "place": "0.6 Å into the Si from interface 1", "bonds_angstrom": {"F290": 1.6, "O97": 1.634, "Si83": 2.325, "Si86": 2.326}, "iao_charge": 1.14, "Si 2p shift, eV": {"HSE06": 1.99, "r²SCAN": 2.02, "PBEsol": 1.78}, "parts_of_PBEsol's_shift_eV": {"initial_state": 1.05, "final_state": 0.73}, "change_eV": {"HSE06": 0.85, "r²SCAN": 0.83, "PBEsol": 0.76}, "parts_of_PBEsol's_change_eV": {"initial_state": 0.62, "final_state": 0.14}}, {"atom": "O97", "which": "2.0 Å from the defect's centre", "place": "at interface 1", "bonds_angstrom": {"Si89": 1.634, "Si96": 1.639}, "bond_angles_degrees": [149], "iao_charge": -0.9, "O 1s shift, eV": {"HSE06": -1.03, "r²SCAN": -1.0, "PBEsol": -0.99}, "parts_of_PBEsol's_shift_eV": {"initial_state": -0.01, "final_state": -0.98}, "change_eV": {"HSE06": 0.15, "r²SCAN": 0.15, "PBEsol": 0.14}, "parts_of_PBEsol's_change_eV": {"initial_state": 0.11, "final_state": 0.03}}], "near_atoms_angstrom": {"Si89": [-0.35, -0.34, -0.64], "F290": [0.35, 0.34, 0.64], "O97": [-1.45, -1.39, -0.05], "Si83": [1.18, -1.52, -1.94], "Si86": [-1.51, 1.22, -1.91], "O105": [-2.94, 1.93, 0.92], "Si96": [-2.71, -2.4, -0.34], "Si94": [-2.62, 2.7, -0.47], "Si92": [2.71, -2.7, -0.65], "O103": [1.98, -3.4, 0.62], "O98": [3.78, -1.57, -0.13], "Si73": [-0.08, 2.55, -3.21], "Si74": [2.49, -0.09, -3.27], "O221": [-0.08, -3.5, 2.2], "O99": [-1.57, 3.9, -0.12], "Si75": [-0.25, -2.92, -3.17], "Si78": [-2.96, -0.12, -3.19], "O107": [-3.41, -2.53, 1.16], "O101": [3.7, 2.73, 0.97]}, "PBEsol's initial-state changes of the near atoms' lines, with no hole, eV": {"Si89 2p": 0.62, "O97 1s": 0.11, "Si83 2p": 0.0, "Si86 2p": 0.0, "O105 1s": 0.0, "Si96 2p": 0.06, "Si94 2p": 0.02, "Si92 2p": 0.03, "O103 1s": 0.01, "O98 1s": 0.01, "Si73 2p": 0.01, "Si74 2p": 0.01, "O221 1s": 0.0, "O99 1s": 0.01, "Si75 2p": 0.02, "Si78 2p": 0.02, "O107 1s": 0.03, "O101 1s": -0.02}}], "agreement_of_the_functionals_on_the_changes": {"margin": 0.1, "all methods": {"on_each_atom's_sign": {"agree": 2, "disagree": 0}, "on_each_pair's_order": {"agree": 1, "disagree": 0}}, "r²SCAN against HSE06": {"on_each_atom's_sign": {"agree": 2, "disagree": 0}, "on_each_pair's_order": {"agree": 1, "disagree": 0}, "mean_difference": -0.01, "mean_absolute_difference_as_percent_of_the_mean_size": 2.0, "mean_absolute_difference_in_changes_between_atoms_as_percent_of_their_mean_size": 2.9}, "PBEsol against HSE06": {"on_each_atom's_sign": {"agree": 2, "disagree": 0}, "on_each_pair's_order": {"agree": 1, "disagree": 0}, "mean_difference": -0.05, "mean_absolute_difference_as_percent_of_the_mean_size": 10.0, "mean_absolute_difference_in_changes_between_atoms_as_percent_of_their_mean_size": 11.4}}, "median minutes for one hole on 32 CPUs, with each functional starting from the last one's orbitals": {"PBEsol": 8.9, "r²SCAN": 11.6, "HSE06": 59.8}, "run_times": ["single points of the ground state in VASP, in PBEsol, then r²SCAN, then HSE06, 2 runs (289 atoms): 3,703 to 5,126 s each on 32 vCPUs (AMD EPYC).", "single points with a core hole in VASP, in PBEsol, then r²SCAN, then HSE06, 21 runs (289 atoms): 3,284 to 9,275 s each on 32 vCPUs (AMD EPYC, Intel Xeon).", "single points with a core hole and no empty bands in VASP, from PBEsol's ground state, in PBEsol, 2 runs (289 atoms): 731 to 908 s each on 32 vCPUs (AMD EPYC, Intel Xeon)."]}